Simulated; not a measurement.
{"formula": "UCoGa", "space_group": "P-62m", "property": "plasma frequency and Fermi velocity", "method": {"name": "r²SCAN", "program": "The DFT code and BoltzTraP2 26.3.1", "known_error": "In our tests on 28 metals, its plasma frequencies missed the measured ones by 13% in the median and were mostly too high, most of all in the magnets Fe and FeSn, at 1.7 and 2.6 times the measured."}, "notes": ["BoltzTraP2 interpolated the bands from 748 irreducible k-points. The sums over the Fermi surface are at 300 K, without spin–orbit coupling. The plasma frequency is Drude's, unscreened. All electrons are taken to have one mean free path λ, which isn't calculated. Correlations that make electrons heavier are left out.", "In reality an actinide's 5f bands are much changed by spin–orbit coupling and by correlation, which are left out, so these figures are only a rough guide wherever those bands reach the Fermi level.", "These are the figures of the magnetic order that is given, and can change much with that order.", "The remaining notes are on the crystal's structure and ground state.", "A partly filled 5f shell has several states in r²SCAN, and a calculation can end in one that is up to 0.1 eV per atom above the lowest, with another gap and another ranking of the magnetic orders. In our tests, r²SCAN's volumes for metals with moments on uranium ran from 4% too small to 7% too large.", "DFT can miss strong correlation in the 5f bands of uranium, so the real states at the Fermi level may be quite different.", "r²SCAN can give a metal moments that are too large, or that the real one lacks, and can choose the wrong order."], "caution": "The crystal's structure or ground state is in some doubt; see the notes after the results.", "structure": {"cell": {"a": 6.631, "c": 3.931}, "sites": [["U", "3f", 0.4272, 0, 0], ["Co", "1a", 0, 0, 0], ["Co", "2d", "1/3", "2/3", 0.5], ["Ga", "3g", 0.7652, 0, 0.5]], "relaxed_in": "r²SCAN", "starting_structure": "a calculated one from the Materials Project"}, "values": {"plasma_frequency_eV": 2.55, "rms_fermi_velocity_1e5_m_per_s": 2.49, "resistivity_times_mean_free_path_1e-16_ohm_m2": 22.9, "lowest_plasma_frequency_eV": 2.13, "highest_plasma_frequency_eV": 3.22, "resistivity_times_mean_free_path_along_best_axis_1e-16_ohm_m2": 14.8, "resistivity_times_mean_free_path_along_worst_axis_1e-16_ohm_m2": 31.6, "spin_polarisation_of_current_percent": -68}, "ground_state": {"method": "r²SCAN", "program": "dft", "energy_above_hull_meV_per_atom": 0, "magnetic_order": "ferrimagnetic"}, "notes_on_the_results": {"notes": ["The plasma frequency is 2.13 eV in the ab plane and 3.22 along c, with a root mean square of 2.55.", "The resistivity times λ is 31.6 × 10⁻¹⁶ Ω m² in the ab plane and 14.8 along c, with a harmonic mean of 22.9.", "The mean plasma frequency is 1.02 eV for the majority spin and 2.33 eV for the minority spin, which add in squares. In these sums the two spins have 0.28 and 0.38 states per eV and atom, with root-mean-square velocities of 1.53 and 3.01 × 10⁵ m/s. With one relaxation time, the current's spin polarisation is 68%, in favour of the minority spin.", "The remaining notes are on the crystal's structure and ground state.", "The ground state's moments on uranium are the spins alone, without the orbital moments that spin–orbit coupling brings. The real moments on uranium, and their order, may be quite different, and in many such metals they vanish."]}, "run_times": {"this_property": ["r²SCAN single point with band energies, 8 runs (9 atoms, 832 k-points, spin-polarised): from 72 s (bands at 56 k-points) to 2.1 min (bands at 320 k-points) on 16 vCPUs (AMD EPYC), summing to 14 min.", "BoltzTraP2, band interpolation and Boltzmann transport, 4 runs (9 atoms): from 7 s (17 bands, 56 irreducible k-points) to 14 s (18 bands, 748 irreducible k-points) on 4 vCPUs (AMD EPYC), summing to 39 s.", "Together these used 3.7 vCPU-hours."]}}